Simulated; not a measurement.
{"formula": "TiO2", "space_group": "P4_2/mnm", "property": "point defect", "of": {"defect": "B on Ti's site"}, "method": {"name": "HSE06 supercell at one k-point, with the atoms relaxed from where r²SCAN left them after a search in PBEsol, and corrected for its size, with r²SCAN's changes of energy in a larger supercell of 192 atoms", "program": "VASP 6.6.1, with our DFT code for the band gap and the permittivities, and pydefect 0.10.1 for the correction", "known_error": "This sort of defect wasn't checked systematically, but donors' levels deeper than 0.1 eV were 0.3 eV from measured ones on average, and anion vacancies' 0.5 eV; those tests had no larger supercell and no relaxation in the hybrid. This method failed a later check on impurities of many sorts, though it would have passed without the cases in Ge. It missed 11 of 52 measured levels, and we allowed at most a fifth. With each missed one put at a band edge, it was off by 17% of the gap on average, and a guess of mid-gap by 24%. That leaves out 54 more, which it hadn't settled or hadn't been run for. Of the 33 in hosts other than Ge it missed 2, and was off by 9%, against that guess's 24%."}, "notes": ["Charges from +3 to −1 were calculated, in a supercell of 78 atoms whose images lie 9.7 Å apart. There, at one mean-value k-point, away from Γ, VASP relaxed 25 defect structures with PBEsol, and then, with r²SCAN, the best at each charge that the defect held. A relaxation stops, often at its first step in the second functional, once it is predicted to gain under 4 meV more in the first or 8 meV in the second, and that gain is counted. One that runs out of steps may have up to 50 meV left. The size correction (after Kumagai and Oba) uses a static permittivity of over 200.", "This B has no valence electron left to give once the defect's charge is −1, so at +3 the further holes are on the host's atoms. Only the nearest neighbours are listed, so longer bonds may be left out.", "In such a compound of Ti, HSE06's gap may be too wide as well as too narrow, and the levels' depths err with it.", "The remaining notes are on the crystal's structure and ground state.", "A real form can lie above another if it is made at high pressure or temperature. DFT can also misrank two forms, as r²SCAN puts rutile above anatase, and hcp Co above bcc.", "The gap in r²SCAN is typically 20 to 30% too narrow, by our tests."], "structure": {"cell": {"a": 4.597, "c": 2.954}, "sites": [["Ti", "2a", 0, 0, 0], ["O", "4f", 0.3046, 0.3046, 0]], "relaxed_in": "r²SCAN", "starting_structure": "a measured one from the Crystallography Open Database"}, "values": {"host_band_gap_eV": 3.4, "stable_charges": [3, -1], "further_charges_may_be_stable": true, "transition_levels": [{"charges": "+3/-1", "above_valence_band_eV": 0.96, "below_conduction_band_eV": 2.44}]}, "ground_state": {"method": "r²SCAN", "program": "our DFT code", "energy_above_hull_meV_per_atom": 14, "magnetic_order": "none"}, "notes_on_the_results": {"notes": ["VASP then relaxed the perfect cell and five of the defect's structures in HSE06, on the same lattice. The perfect cell's atoms moved by up to 0.01 Å, which gained 0.03 eV, and the defect's structures were given the same moves beforehand. The valence-band top is the perfect cell's highest level, moved by r²SCAN's step from its k-point to the true top. The gap of 3.40 eV is HSE06's by our DFT code on r²SCAN's structure, plus the 0.02 eV by which relaxing widened it at the cell's k-point.", "With r²SCAN, VASP also relaxed the states that are stable or nearly so in a larger supercell, of 192 atoms whose images lie 13.0 Å apart, and corrected them likewise. That changed their energies by +0.25 eV at +3, +0.05 eV at +2, +0.08 eV at +1 and −0.02 eV at −1. HSE06 wasn't run in that cell, and its energies at those charges are given the same changes.", "As the Fermi level rises through the gap, the defect's charge goes from +3 to −1. (+3/−1) lies 0.96 eV above the valence-band top and 2.44 eV below the conduction-band bottom. It takes more than one electron at once (negative U), and there the charge +2 lies 0.04 eV higher, +1 lies 0.83 eV higher and 0 lies 0.96 eV higher by a hydrogen-like estimate.", "Counting from the valence-band top, the study from r²SCAN's energies, in HSE06's gap of 3.38 eV on r²SCAN's structure, has (+3/−1) at 0.75 eV.", "At a charge of −1, it has 3 O at 1.39 Å, where Ti had 6 O at 1.94 to 1.99 Å (of which 3 O are now 2.90 to 2.95 Å away), and lies 1.1 Å off the site. At a charge of +3, it has 4 O at 1.41 to 1.86 Å, where Ti had 6 O at 1.94 to 1.99 Å (of which 2 O are now 2.58 to 2.64 Å away), and lies 0.9 Å off the site, and one O atom has moved 1.8 Å off its site, and two O have formed a bond of 1.40 Å.", "The defect's own relaxation in HSE06 gained 0.08 eV at +3, 0.08 eV at +2, 0.06 eV at +1, 0.07 eV at 0 and 0.05 eV at −1.", "The functionals r²SCAN, HSE06 and DD-RSH-CAM agree that this defect can turn positive (a donor level) or negative (an acceptor level), but not on its charges: in r²SCAN and HSE06 it is stable at a charge of +3 and −1; in DD-RSH-CAM at +3, +2 and −1. A level counts here however deep it is, and needn't dope the crystal. Further charges may be stable in r²SCAN and HSE06. The one level that can be compared is (+3/−1): r²SCAN and HSE06 put it 22% and 28% of the way up their gaps, and differ by 6% of the gap. These results aren't independent: each hybrid starts from r²SCAN's structures and spins and tries no other charge, and r²SCAN takes HSE06's band edges.", "Across a series of dopants on Ti's site in this crystal, r²SCAN, HSE06 and DD-RSH-CAM mostly agree on the trend of the levels that all three give as values. Among 10 dopants, 41 pairs of those levels have the same charges and lie at least 5% of the gap apart in some functional, and all three put 37 of these pairs in the same order. That leaves out any level that one of them doesn't settle, on which they may agree less. On whether a dopant can turn positive, negative, both or neither anywhere in the gap, they agree for 12 of the 13 whose stable charges all three give.", "The remaining notes are on the crystal's structure and ground state.", "The crystal lies 14 meV per atom above another structure of this formula, a measured one (COD 7206075) in space group I4_1/amd."]}, "run_times": {"this_property": ["Our DFT code, r²SCAN single point (6 atoms, 144 k-points): 5 s on 4 vCPUs (AMD EPYC).", "Our DFT code, HSE06 single point with band energies (6 atoms, 200 k-points, bands at 3 k-points): 17 s on 16 vCPUs (AMD EPYC).", "Our DFT code, r²SCAN single point with band energies (6 atoms, 490 k-points, bands at 4 k-points): 9 s on 4 vCPUs (Intel Xeon).", "Our DFT code, r²SCAN DFPT Γ-point phonons, permittivity and Born charges with their ground state (6 atoms, 216 k-points, further k-points of its own for the field's response): 23 s on 4 vCPUs (AMD EPYC).", "Our DFT code, r²SCAN DFPT Γ-point phonons with their ground state (6 atoms, 882 k-points): 14 s on 16 vCPUs (AMD EPYC).", "pydefect, finite-size charge corrections, 44 runs: 1 to 3 s each on 4 vCPUs, summing to 1.7 min.", "Its runs, timed or not, include those on the perfect crystal, and the semilocal search for the defect's structures."]}}